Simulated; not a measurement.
{"formula": "PtAu5Zn6", "space_group": "Immm", "property": "plasma frequency and Fermi velocity", "method": {"name": "r²SCAN", "program": "The DFT code and BoltzTraP2 26.3.1", "known_error": "In our tests on 28 metals, its plasma frequencies missed the measured ones by 13% in the median and were mostly too high, most of all in the magnets Fe and FeSn, at 1.7 and 2.6 times the measured."}, "notes": ["BoltzTraP2 interpolated the bands from 9786 irreducible k-points. The sums over the Fermi surface are at 300 K, without spin–orbit coupling. The plasma frequency is Drude's, unscreened. All electrons are taken to have one mean free path λ, which isn't calculated. Correlations that make electrons heavier are left out."], "values": {"plasma_frequency_eV": 8.22, "rms_fermi_velocity_1e5_m_per_s": 12.5, "resistivity_times_mean_free_path_1e-16_ohm_m2": 9.38, "lowest_plasma_frequency_eV": 7.79, "highest_plasma_frequency_eV": 8.5, "resistivity_times_mean_free_path_along_best_axis_1e-16_ohm_m2": 8.65, "resistivity_times_mean_free_path_along_worst_axis_1e-16_ohm_m2": 10.4}, "structure": {"cell": {"a": 4.479, "b": 6.124, "c": 13.46}, "sites": [["Pt", "2a", 0, 0, 0], ["Au", "2d", 0.5, 0, 0.5], ["Au", "4i", 0, 0, 0.3352], ["Au", "4j", 0.5, 0, 0.1739], ["Zn", "4h", 0, 0.2643, 0.5], ["Zn", "8l", 0, 0.2431, 0.1619]], "relaxed_in": "r²SCAN", "starting_structure": "a calculated one from the Alexandria database"}, "ground_state": {"method": "r²SCAN", "program": "dft", "energy_above_hull_meV_per_atom": 18, "magnetic_order": "none"}, "notes_on_the_results": {"notes": ["The plasma frequency is 8.50 eV along b, 8.37 along a and 7.79 along c, with a root mean square of 8.22. On their own k-mesh, these sums have 0.25 states per eV and atom at the Fermi level.", "The resistivity times λ is 8.65 × 10⁻¹⁶ Ω m² along b, 9.27 along a and 10.4 along c, with a harmonic mean of 9.38."]}, "run_times": {"this_property": ["r²SCAN single point with band energies, 24 runs (12 atoms, 240 k-points): from 12 s (bands at 77 k-points) to 39 s (bands at 979 k-points) on 16 vCPUs (AMD EPYC), summing to 11 min.", "BoltzTraP2, band interpolation and Boltzmann transport, 4 runs (12 atoms, 7 bands): from 14 s (192 irreducible k-points) to 19 s (1,268 irreducible k-points) on 4 vCPUs (Intel Xeon), summing to 65 s.", "BoltzTraP2, band interpolation and Boltzmann transport, 2 runs (12 atoms, 7 bands): 67 s (3,306 irreducible k-points) and 8.1 min (9,786 irreducible k-points) on 32 vCPUs (AMD EPYC).", "Together these used 7.8 vCPU-hours."]}}